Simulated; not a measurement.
{"material": "amorphous Zr₀.₆Si₀.₄O₁.₂₂N₀.₅₂ on GaN", "family": "amorphous insulators on GaN and silicon carbide", "design": {"channel": "GaN", "host": "Zr", "guest": "Si", "share": 0.4, "nitrogen": 0.3}, "what": "one periodic stack of amorphous Zr₀.₆Si₀.₄O₁.₂₂N₀.₅₂ and GaN(0001), with two interfaces", "formula": "Ga120Zr25H18N144O57Si17", "method": "Quenched from the melt with the learned potential PET-MAD, and partly relaxed in r²SCAN with the channel's inner planes held. The barriers use this stack's line-up, HSE06 edges for the channel, and dielectric-dependent PBE0 edges for the vibrating glass. The channel is two mirrored halves, whose backs are capped with hydrogen and face each other across a gap.", "check_against_measurements": {"summary": "Barriers for holes were compared with 18 photoemission values from three groups, mostly of simple oxides on GaN. A change of insulator within one group's values was 0.63 eV off, against 1.03 eV for predicting no change, but among the metal oxides alone it was hardly better than predicting no change. Barriers for electrons failed the same check (1.6 eV off, no better than no change), and oxynitrides, the interface's own dipole and the other properties are unchecked.", "properties": {"barrier for holes": {"bar": "missed, with an error in a change of 0.63 eV, where 0.5 was allowed and predicting no change gives 1.03", "least_change_taken_as_resolved": "0.65 eV"}}, "failed": {"barrier for electrons": "an error in a change of 1.63 eV, against a bar of 0.50 and 1.60 for predicting no change"}}, "known_limit": "Against 12 measured cases on GaN and SiC, ten of this method's conduction edges were within about 0.8 eV, as often high as low. MgO's was about 3 eV too low, and that of an oxide of Al and Ti 1.5 eV too high. So a change in the barrier for electrons between insulators was no better than predicting none.", "caveats": ["By our own rule, a cell is partly crystallised if its cations' strongest Bragg peak is over half a perfect crystal's. Glassy ones have 0.15 to 0.4 of it, and some lie between.", "The hybrid's gaps of these glasses can miss those of real films by about 2 eV either way. Silica's is 9.9 eV against a measured 8.9 (Afanas'ev and Stesmans, 2000), and MgO's barriers on GaN are 2.3 eV for holes and 0.1 for electrons, against a measured 1.2 and 2.8 (Supardan and colleagues, 2019)."], "against_photoemission": "This very pair wasn't compared. In the check's ZrO₂ on GaN, the insulator's conduction edge over the channel's valence edge is 0.32 eV below one group's measured value, and the barrier for holes is 0.75 eV above one group's measured value. Nitrogen moves the valence edge, and this design may miss by another amount.", "quench_ps": 13.8, "partly_crystallised": false, "strongest_bragg_peak_of_the_cations": 0.228, "barriers_ev": {"electrons": 1.288, "holes": 0.502}, "r2scan_gap_at_one_k_point_ev": 2.088, "largest_force_left_ev_angstrom": 0.113, "structure_from_learned_potential": {"lattice_angstrom": [[9.567, 5.524, 0.0], [-9.567, 5.524, 0.0], [0.0, 0.0, 45.194]], "sites_fractional": [["Ga", 0.0017, 0.5048, 0.6187], ["Ga", 0.1714, 0.8394, 0.6201], ["Ga", 0.0103, 0.0056, 0.6224], ["Ga", 0.1673, 0.3383, 0.621], ["Ga", 0.335, 0.6705, 0.6249], ["Ga", 0.3393, 0.1691, 0.6161], ["Ga", 0.5035, 0.5023, 0.6224], ["Ga", 0.671, 0.8355, 0.6207], ["Ga", 0.5049, 0.0029, 0.6219], ["Ga", 0.6657, 0.3287, 0.6228], ["Ga", 0.8333, 0.6657, 0.6184], ["Ga", 0.8343, 0.1698, 0.618], ["N", 0.1707, 0.6708, 0.6073], ["N", 0.3384, 0.9988, 0.6051], ["N", 0.1696, 0.1727, 0.607], ["N", 0.3359, 0.5043, 0.6088], ["N", 0.5016, 0.8334, 0.608], ["N", 0.5063, 0.3401, 0.6066], ["N", 0.6657, 0.667, 0.6061], ["N", 0.8405, 0.0027, 0.6077], ["N", 0.6668, 0.1671, 0.6055], ["N", 0.8311, 0.4963, 0.6069], ["N", 0.0034, 0.8371, 0.6065], ["N", 0.004, 0.3385, 0.6053], ["Ga", 0.1682, 0.6675, 0.5637], ["Ga", 0.3344, 0.9987, 0.5626], ["Ga", 0.1659, 0.1674, 0.5633], ["Ga", 0.334, 0.5012, 0.5645], ["Ga", 0.4997, 0.8332, 0.5644], ["Ga", 0.5024, 0.3358, 0.5634], ["Ga", 0.6657, 0.6664, 0.5633], ["Ga", 0.8344, 0.9998, 0.5637], ["Ga", 0.6657, 0.1667, 0.5631], ["Ga", 0.8323, 0.4984, 0.5634], ["Ga", 0.0009, 0.8344, 0.5633], ["Ga", 0.0009, 0.3341, 0.5627], ["N", 0.0, 0.5, 0.5492], ["N", 0.1667, 0.8333, 0.5492], ["N", 0.0, 0.0, 0.5492], ["N", 0.1667, 0.3333, 0.5492], ["N", 0.3333, 0.6667, 0.5492], ["N", 0.3333, 0.1667, 0.5492], ["N", 0.5, 0.5, 0.5492], ["N", 0.6667, 0.8333, 0.5492], ["N", 0.5, 0.0, 0.5492], ["N", 0.6667, 0.3333, 0.5492], ["N", 0.8333, 0.6667, 0.5492], ["N", 0.8333, 0.1667, 0.5492], ["Ga", 0.0, 0.5, 0.5059], ["Ga", 0.1667, 0.8333, 0.5059], ["Ga", 0.0, 0.0, 0.5059], ["Ga", 0.1667, 0.3333, 0.5059], ["Ga", 0.3333, 0.6667, 0.5059], ["Ga", 0.3333, 0.1667, 0.5059], ["Ga", 0.5, 0.5, 0.5059], ["Ga", 0.6667, 0.8333, 0.5059], ["Ga", 0.5, 0.0, 0.5059], ["Ga", 0.6667, 0.3333, 0.5059], ["Ga", 0.8333, 0.6667, 0.5059], ["Ga", 0.8333, 0.1667, 0.5059], ["N", 0.1667, 0.6667, 0.4917], ["N", 0.3333, 1.0, 0.4917], ["N", 0.1667, 0.1667, 0.4917], ["N", 0.3333, 0.5, 0.4917], ["N", 0.5, 0.8333, 0.4917], ["N", 0.5, 0.3333, 0.4917], ["N", 0.6667, 0.6667, 0.4917], ["N", 0.8333, 1.0, 0.4917], ["N", 0.6667, 0.1667, 0.4917], ["N", 0.8333, 0.5, 0.4917], ["N", 0.0, 0.8333, 0.4917], ["N", 1.0, 0.3333, 0.4917], ["Ga", 0.1667, 0.6667, 0.4484], ["Ga", 0.3333, 1.0, 0.4484], ["Ga", 0.1667, 0.1667, 0.4484], ["Ga", 0.3333, 0.5, 0.4484], ["Ga", 0.5, 0.8333, 0.4484], ["Ga", 0.5, 0.3333, 0.4484], ["Ga", 0.6667, 0.6667, 0.4484], ["Ga", 0.8333, 1.0, 0.4484], ["Ga", 0.6667, 0.1667, 0.4484], ["Ga", 0.8333, 0.5, 0.4484], ["Ga", 0.0, 0.8333, 0.4484], ["Ga", 1.0, 0.3333, 0.4484], ["N", 0.0, 0.5, 0.4343], ["N", 0.1667, 0.8333, 0.4343], ["N", 0.0, 0.0, 0.4343], ["N", 0.1667, 0.3333, 0.4343], ["N", 0.3333, 0.6667, 0.4343], ["N", 0.3333, 0.1667, 0.4343], ["N", 0.5, 0.5, 0.4343], ["N", 0.6667, 0.8333, 0.4343], ["N", 0.5, 0.0, 0.4343], ["N", 0.6667, 0.3333, 0.4343], ["N", 0.8333, 0.6667, 0.4343], ["N", 0.8333, 0.1667, 0.4343], ["Ga", 0.0, 0.5, 0.391], ["Ga", 0.1667, 0.8333, 0.391], ["Ga", 0.0, 0.0, 0.391], ["Ga", 0.1667, 0.3333, 0.391], ["Ga", 0.3333, 0.6667, 0.391], ["Ga", 0.3333, 0.1667, 0.391], ["Ga", 0.5, 0.5, 0.391], ["Ga", 0.6667, 0.8333, 0.391], ["Ga", 0.5, 0.0, 0.391], ["Ga", 0.6667, 0.3333, 0.391], ["Ga", 0.8333, 0.6667, 0.391], ["Ga", 0.8333, 0.1667, 0.391], ["N", 0.1667, 0.6667, 0.3768], ["N", 0.3333, 1.0, 0.3768], ["N", 0.1667, 0.1667, 0.3768], ["N", 0.3333, 0.5, 0.3768], ["N", 0.5, 0.8333, 0.3768], ["N", 0.5, 0.3333, 0.3768], ["N", 0.6667, 0.6667, 0.3768], ["N", 0.8333, 1.0, 0.3768], ["N", 0.6667, 0.1667, 0.3768], ["N", 0.8333, 0.5, 0.3768], ["N", 0.0, 0.8333, 0.3768], ["N", 1.0, 0.3333, 0.3768], ["H", 0.3333, 1.0, 0.3542], ["H", 0.1667, 0.1667, 0.3542], ["H", 0.3333, 0.5, 0.3542], ["H", 0.5, 0.8333, 0.3542], ["H", 0.6667, 0.6667, 0.3542], ["H", 0.6667, 0.1667, 0.3542], ["H", 0.8333, 0.5, 0.3542], ["H", 0.0, 0.8333, 0.3542], ["H", 1.0, 0.3333, 0.3542], ["Ga", 0.0033, 0.4987, 0.0023], ["Ga", 0.1631, 0.83, 0.9976], ["Ga", 0.999, 0.9989, 0.0022], ["Ga", 0.1666, 0.3321, 0.0001], ["Ga", 0.3266, 0.6648, 0.0016], ["Ga", 0.3351, 0.1689, 0.9948], ["Ga", 0.5026, 0.501, 0.0059], ["Ga", 0.6594, 0.8299, 0.0032], ["Ga", 0.4939, 0.9979, 0.9986], ["Ga", 0.6775, 0.3366, 0.9962], ["Ga", 0.8272, 0.663, 0.997], ["Ga", 0.8311, 0.1622, 0.001], ["N", 0.1651, 0.6683, 0.0157], ["N", 0.33, 0.0014, 0.0126], ["N", 0.1713, 0.1674, 0.0135], ["N", 0.3347, 0.5004, 0.015], ["N", 0.494, 0.8338, 0.0153], ["N", 0.5059, 0.3334, 0.0114], ["N", 0.6666, 0.6677, 0.0157], ["N", 0.8278, 0.9955, 0.0153], ["N", 0.663, 0.1655, 0.0128], ["N", 0.834, 0.5006, 0.0138], ["N", 0.9947, 0.8279, 0.013], ["N", 0.9995, 0.327, 0.0156], ["Ga", 0.1664, 0.6677, 0.058], ["Ga", 0.3324, 1.0, 0.0561], ["Ga", 0.1686, 0.1673, 0.0568], ["Ga", 0.3324, 0.5002, 0.0583], ["Ga", 0.4988, 0.834, 0.058], ["Ga", 0.5007, 0.3308, 0.0567], ["Ga", 0.6685, 0.6677, 0.0586], ["Ga", 0.8331, 0.0001, 0.0582], ["Ga", 0.6658, 0.1666, 0.0567], ["Ga", 0.8328, 0.5, 0.0568], ["Ga", 0.9995, 0.8315, 0.0566], ["Ga", 0.0002, 0.3324, 0.058], ["N", 0.0, 0.5, 0.0716], ["N", 0.1667, 0.8333, 0.0716], ["N", 0.0, 0.0, 0.0716], ["N", 0.1667, 0.3333, 0.0716], ["N", 0.3333, 0.6667, 0.0716], ["N", 0.3333, 0.1667, 0.0716], ["N", 0.5, 0.5, 0.0716], ["N", 0.6667, 0.8333, 0.0716], ["N", 0.5, 0.0, 0.0716], ["N", 0.6667, 0.3333, 0.0716], ["N", 0.8333, 0.6667, 0.0716], ["N", 0.8333, 0.1667, 0.0716], ["Ga", 0.0, 0.5, 0.1149], ["Ga", 0.1667, 0.8333, 0.1149], ["Ga", 0.0, 0.0, 0.1149], ["Ga", 0.1667, 0.3333, 0.1149], ["Ga", 0.3333, 0.6667, 0.1149], ["Ga", 0.3333, 0.1667, 0.1149], ["Ga", 0.5, 0.5, 0.1149], ["Ga", 0.6667, 0.8333, 0.1149], ["Ga", 0.5, 0.0, 0.1149], ["Ga", 0.6667, 0.3333, 0.1149], ["Ga", 0.8333, 0.6667, 0.1149], ["Ga", 0.8333, 0.1667, 0.1149], ["N", 0.1667, 0.6667, 0.1291], ["N", 0.3333, 1.0, 0.1291], ["N", 0.1667, 0.1667, 0.1291], ["N", 0.3333, 0.5, 0.1291], ["N", 0.5, 0.8333, 0.1291], ["N", 0.5, 0.3333, 0.1291], ["N", 0.6667, 0.6667, 0.1291], ["N", 0.8333, 1.0, 0.1291], ["N", 0.6667, 0.1667, 0.1291], ["N", 0.8333, 0.5, 0.1291], ["N", 0.0, 0.8333, 0.1291], ["N", 1.0, 0.3333, 0.1291], ["Ga", 0.1667, 0.6667, 0.1724], ["Ga", 0.3333, 1.0, 0.1724], ["Ga", 0.1667, 0.1667, 0.1724], ["Ga", 0.3333, 0.5, 0.1724], ["Ga", 0.5, 0.8333, 0.1724], ["Ga", 0.5, 0.3333, 0.1724], ["Ga", 0.6667, 0.6667, 0.1724], ["Ga", 0.8333, 1.0, 0.1724], ["Ga", 0.6667, 0.1667, 0.1724], ["Ga", 0.8333, 0.5, 0.1724], ["Ga", 0.0, 0.8333, 0.1724], ["Ga", 1.0, 0.3333, 0.1724], ["N", 0.0, 0.5, 0.1866], ["N", 0.1667, 0.8333, 0.1866], ["N", 0.0, 0.0, 0.1866], ["N", 0.1667, 0.3333, 0.1866], ["N", 0.3333, 0.6667, 0.1866], ["N", 0.3333, 0.1667, 0.1866], ["N", 0.5, 0.5, 0.1866], ["N", 0.6667, 0.8333, 0.1866], ["N", 0.5, 0.0, 0.1866], ["N", 0.6667, 0.3333, 0.1866], ["N", 0.8333, 0.6667, 0.1866], ["N", 0.8333, 0.1667, 0.1866], ["Ga", 0.0, 0.5, 0.2299], ["Ga", 0.1667, 0.8333, 0.2299], ["Ga", 0.0, 0.0, 0.2299], ["Ga", 0.1667, 0.3333, 0.2299], ["Ga", 0.3333, 0.6667, 0.2299], ["Ga", 0.3333, 0.1667, 0.2299], ["Ga", 0.5, 0.5, 0.2299], ["Ga", 0.6667, 0.8333, 0.2299], ["Ga", 0.5, 0.0, 0.2299], ["Ga", 0.6667, 0.3333, 0.2299], ["Ga", 0.8333, 0.6667, 0.2299], ["Ga", 0.8333, 0.1667, 0.2299], ["N", 0.1667, 0.6667, 0.244], ["N", 0.3333, 1.0, 0.244], ["N", 0.1667, 0.1667, 0.244], ["N", 0.3333, 0.5, 0.244], ["N", 0.5, 0.8333, 0.244], ["N", 0.5, 0.3333, 0.244], ["N", 0.6667, 0.6667, 0.244], ["N", 0.8333, 1.0, 0.244], ["N", 0.6667, 0.1667, 0.244], ["N", 0.8333, 0.5, 0.244], ["N", 0.0, 0.8333, 0.244], ["N", 1.0, 0.3333, 0.244], ["H", 0.3333, 1.0, 0.2666], ["H", 0.1667, 0.1667, 0.2666], ["H", 0.3333, 0.5, 0.2666], ["H", 0.5, 0.8333, 0.2666], ["H", 0.6667, 0.6667, 0.2666], ["H", 0.6667, 0.1667, 0.2666], ["H", 0.8333, 0.5, 0.2666], ["H", 0.0, 0.8333, 0.2666], ["H", 1.0, 0.3333, 0.2666], ["O", 0.918, 0.5712, 0.9183], ["Zr", 0.0767, 0.4179, 0.8131], ["N", 0.0221, 0.4804, 0.9622], ["Zr", 0.4233, 0.9642, 0.738], ["N", 0.7523, 0.6181, 0.9581], ["N", 0.8542, 0.0909, 0.7433], ["N", 0.2992, 0.2678, 0.8211], ["O", 0.5008, 0.5125, 0.6642], ["O", 0.9258, 0.331, 0.9112], ["O", 0.6332, 0.3323, 0.7942], ["Zr", 0.034, 0.1153, 0.7604], ["O", 0.4087, 0.1146, 0.8369], ["N", 0.4634, 0.1446, 0.8993], ["N", 0.5298, 0.865, 0.7252], ["O", 0.9456, 0.6416, 0.8547], ["O", 0.0386, 0.0018, 0.6647], ["Zr", 0.3844, 0.8948, 0.8156], ["O", 0.0106, 0.5014, 0.6613], ["O", 0.6406, 0.296, 0.6631], ["O", 0.6956, 0.1677, 0.7094], ["Zr", 0.4325, 0.2378, 0.7938], ["Si", 0.2569, 0.6304, 0.7623], ["Zr", 0.2746, 0.9939, 0.9296], ["O", 0.7956, 0.9239, 0.9227], ["Zr", 0.6589, 0.6942, 0.9264], ["O", 0.4888, 0.7811, 0.831], ["Zr", 0.4351, 0.327, 0.9169], ["Si", 0.7945, 0.4072, 0.7826], ["Zr", 0.6186, 0.1349, 0.9282], ["Si", 0.8962, 0.3383, 0.9459], ["O", 0.8467, 0.2117, 0.6573], ["N", 0.1888, 0.7901, 0.8286], ["Si", 0.3476, 0.4049, 0.8451], ["O", 0.016, 0.2283, 0.7974], ["Si", 0.0809, 0.8433, 0.7354], ["O", 0.1806, 0.7825, 0.8928], ["Si", 0.8393, 0.2311, 0.7292], ["N", 0.8798, 0.4042, 0.813], ["O", 0.6141, 0.4455, 0.7114], ["N", 0.4299, 0.5353, 0.7178], ["O", 0.2295, 0.4566, 0.8451], ["O", 0.0794, 0.8131, 0.7703], ["Zr", 0.6909, 0.876, 0.7489], ["Zr", 0.2265, 0.1287, 0.8566], ["O", 0.6704, 0.2684, 0.8581], ["O", 0.7483, 0.1222, 0.8275], ["O", 0.4856, 0.9704, 0.8579], ["O", 0.6127, 0.6857, 0.8808], ["Si", 0.8022, 0.2795, 0.839], ["N", 0.945, 0.7243, 0.7153], ["O", 0.5092, 0.5167, 0.8365], ["O", 0.6876, 0.8293, 0.6617], ["N", 0.7227, 0.769, 0.7162], ["N", 0.7339, 0.3434, 0.9517], ["Si", 0.7682, 0.5047, 0.9348], ["Si", 0.477, 0.8102, 0.9479], ["O", 0.5381, 0.0172, 0.6622], ["Si", 0.9775, 0.342, 0.6719], ["O", 0.6733, 0.0573, 0.897], ["O", 0.4305, 0.3669, 0.7633], ["N", 0.3292, 0.6793, 0.668], ["Si", 0.4514, 0.5196, 0.7555], ["Zr", 0.2416, 0.0483, 0.6874], ["Zr", 0.5916, 0.8693, 0.8739], ["O", 0.8524, 0.7529, 0.8973], ["O", 0.1672, 0.2959, 0.7448], ["Si", 0.1038, 0.7721, 0.8618], ["O", 0.6073, 0.7947, 0.963], ["Zr", 0.1156, 0.6438, 0.9317], ["N", 0.3603, 0.179, 0.9527], ["Si", 0.5155, 0.129, 0.8648], ["Si", 0.5901, 0.1565, 0.6824], ["O", 0.9556, 0.3308, 0.8552], ["Zr", 0.8855, 0.0509, 0.8238], ["Zr", 0.17, 0.6907, 0.6873], ["O", 0.3199, 0.2852, 0.6971], ["O", 0.2066, 0.3633, 0.9604], ["Zr", 0.6068, 0.7013, 0.8115], ["N", 0.2314, 0.8667, 0.7189], ["N", 0.6117, 0.6484, 0.7677], ["O", 0.4984, 0.7828, 0.9136], ["O", 0.7235, 0.9009, 0.795], ["N", 0.1612, 0.8193, 0.9558], ["N", 0.319, 0.3249, 0.8802], ["N", 0.9846, 0.339, 0.7088], ["Zr", 0.5218, 0.7349, 0.6906], ["O", 0.4101, 0.0472, 0.7792], ["O", 0.7833, 0.7038, 0.8254], ["Zr", 0.9874, 0.7792, 0.8087], ["O", 0.8352, 0.5667, 0.7733], ["O", 0.0662, 0.9003, 0.8535], ["O", 0.0965, 0.0027, 0.7312], ["O", 0.983, 0.0158, 0.9629], ["O", 0.8287, 0.6668, 0.6583], ["O", 0.4515, 0.1135, 0.7054], ["Zr", 0.9518, 0.9653, 0.8893], ["Zr", 0.8684, 0.8217, 0.6824], ["N", 0.8346, 0.1647, 0.958], ["N", 0.4874, 0.9676, 0.955], ["O", 0.1276, 0.3441, 0.6628], ["O", 0.4457, 0.5153, 0.9358], ["O", 0.3416, 0.5513, 0.7744], ["N", 0.6443, 0.4763, 0.9077], ["O", 0.8132, 0.3207, 0.7553], ["O", 0.2207, 0.6004, 0.7271], ["O", 0.2084, 0.5035, 0.9122], ["O", 0.3519, 0.7933, 0.773], ["Si", 0.2937, 0.5076, 0.9423], ["O", 0.3465, 0.1406, 0.6548], ["Zr", 0.2051, 0.3973, 0.7082], ["Zr", 0.7438, 0.6053, 0.8687], ["Zr", 0.7497, 0.6079, 0.7358], ["O", 0.1168, 0.5564, 0.7816], ["O", 0.0078, 0.1502, 0.9152], ["O", 0.1769, 0.8463, 0.6619], ["Zr", 0.08, 0.3184, 0.8869], ["Si", 0.4742, 0.4298, 0.6958], ["N", 0.0419, 0.1329, 0.8579], ["Si", 0.8994, 0.0666, 0.9424], ["N", 0.3253, 0.6633, 0.9589], ["O", 0.9946, 0.97, 0.7976], ["O", 0.1589, 0.0314, 0.9012], ["O", 0.7842, 0.9208, 0.8587]]}, "structure_after_r2scan": {"lattice_angstrom": [[9.567, 5.524, 0.0], [-9.567, 5.524, 0.0], [0.0, 0.0, 45.194]], "sites_fractional": [["Ga", 0.0012, 0.5046, 0.6188], ["Ga", 0.1707, 0.8389, 0.6202], ["Ga", 0.0095, 0.0049, 0.6225], ["Ga", 0.1664, 0.3379, 0.6212], ["Ga", 0.3345, 0.6702, 0.625], ["Ga", 0.3387, 0.1688, 0.6163], ["Ga", 0.5029, 0.5018, 0.6224], ["Ga", 0.6704, 0.835, 0.6209], ["Ga", 0.5045, 0.0029, 0.6219], ["Ga", 0.6649, 0.3283, 0.6229], ["Ga", 0.8327, 0.6658, 0.6186], ["Ga", 0.8336, 0.1696, 0.6181], ["N", 0.1702, 0.6704, 0.6072], ["N", 0.3379, 0.9987, 0.6051], ["N", 0.1689, 0.1724, 0.607], ["N", 0.3352, 0.5035, 0.6087], ["N", 0.5015, 0.8336, 0.6081], ["N", 0.5058, 0.3396, 0.6066], ["N", 0.6652, 0.6667, 0.6062], ["N", 0.8399, 0.0025, 0.6078], ["N", 0.6664, 0.1671, 0.6054], ["N", 0.8306, 0.4963, 0.6069], ["N", 0.0029, 0.8368, 0.6064], ["N", 0.0037, 0.3386, 0.6053], ["Ga", 0.1682, 0.6676, 0.5638], ["Ga", 0.3344, 0.9987, 0.5627], ["Ga", 0.1658, 0.1674, 0.5634], ["Ga", 0.3339, 0.5012, 0.5646], ["Ga", 0.4996, 0.8332, 0.5645], ["Ga", 0.5024, 0.3358, 0.5635], ["Ga", 0.6656, 0.6664, 0.5634], ["Ga", 0.8343, 0.9997, 0.5639], ["Ga", 0.6656, 0.1667, 0.5631], ["Ga", 0.8322, 0.4984, 0.5635], ["Ga", 0.0008, 0.8343, 0.5634], ["Ga", 0.0009, 0.3342, 0.5627], ["N", 0.0, 0.5, 0.5492], ["N", 0.1667, 0.8333, 0.5492], ["N", 0.0, 0.0, 0.5492], ["N", 0.1667, 0.3333, 0.5492], ["N", 0.3333, 0.6667, 0.5492], ["N", 0.3333, 0.1667, 0.5492], ["N", 0.5, 0.5, 0.5492], ["N", 0.6667, 0.8333, 0.5492], ["N", 0.5, 0.0, 0.5492], ["N", 0.6667, 0.3333, 0.5492], ["N", 0.8333, 0.6667, 0.5492], ["N", 0.8333, 0.1667, 0.5492], ["Ga", 0.0, 0.5, 0.5059], ["Ga", 0.1667, 0.8333, 0.5059], ["Ga", 0.0, 0.0, 0.5059], ["Ga", 0.1667, 0.3333, 0.5059], ["Ga", 0.3333, 0.6667, 0.5059], ["Ga", 0.3333, 0.1667, 0.5059], ["Ga", 0.5, 0.5, 0.5059], ["Ga", 0.6667, 0.8333, 0.5059], ["Ga", 0.5, 0.0, 0.5059], ["Ga", 0.6667, 0.3333, 0.5059], ["Ga", 0.8333, 0.6667, 0.5059], ["Ga", 0.8333, 0.1667, 0.5059], ["N", 0.1667, 0.6667, 0.4917], ["N", 0.3333, 1.0, 0.4917], ["N", 0.1667, 0.1667, 0.4917], ["N", 0.3333, 0.5, 0.4917], ["N", 0.5, 0.8333, 0.4917], ["N", 0.5, 0.3333, 0.4917], ["N", 0.6667, 0.6667, 0.4917], ["N", 0.8333, 1.0, 0.4917], ["N", 0.6667, 0.1667, 0.4917], ["N", 0.8333, 0.5, 0.4917], ["N", 0.0, 0.8333, 0.4917], ["N", 1.0, 0.3333, 0.4917], ["Ga", 0.1667, 0.6667, 0.4484], ["Ga", 0.3333, 1.0, 0.4484], ["Ga", 0.1667, 0.1667, 0.4484], ["Ga", 0.3333, 0.5, 0.4484], ["Ga", 0.5, 0.8333, 0.4484], ["Ga", 0.5, 0.3333, 0.4484], ["Ga", 0.6667, 0.6667, 0.4484], ["Ga", 0.8333, 1.0, 0.4484], ["Ga", 0.6667, 0.1667, 0.4484], ["Ga", 0.8333, 0.5, 0.4484], ["Ga", 0.0, 0.8333, 0.4484], ["Ga", 1.0, 0.3333, 0.4484], ["N", 0.0, 0.5, 0.4343], ["N", 0.1667, 0.8333, 0.4343], ["N", 0.0, 0.0, 0.4343], ["N", 0.1667, 0.3333, 0.4343], ["N", 0.3333, 0.6667, 0.4343], ["N", 0.3333, 0.1667, 0.4343], ["N", 0.5, 0.5, 0.4343], ["N", 0.6667, 0.8333, 0.4343], ["N", 0.5, 0.0, 0.4343], ["N", 0.6667, 0.3333, 0.4343], ["N", 0.8333, 0.6667, 0.4343], ["N", 0.8333, 0.1667, 0.4343], ["Ga", 0.0, 0.5, 0.391], ["Ga", 0.1667, 0.8333, 0.391], ["Ga", 0.0, 0.0, 0.391], ["Ga", 0.1667, 0.3333, 0.391], ["Ga", 0.3333, 0.6667, 0.391], ["Ga", 0.3333, 0.1667, 0.391], ["Ga", 0.5, 0.5, 0.391], ["Ga", 0.6667, 0.8333, 0.391], ["Ga", 0.5, 0.0, 0.391], ["Ga", 0.6667, 0.3333, 0.391], ["Ga", 0.8333, 0.6667, 0.391], ["Ga", 0.8333, 0.1667, 0.391], ["N", 0.1667, 0.6667, 0.3768], ["N", 0.3333, 1.0, 0.3768], ["N", 0.1667, 0.1667, 0.3768], ["N", 0.3333, 0.5, 0.3768], ["N", 0.5, 0.8333, 0.3768], ["N", 0.5, 0.3333, 0.3768], ["N", 0.6667, 0.6667, 0.3768], ["N", 0.8333, 1.0, 0.3768], ["N", 0.6667, 0.1667, 0.3768], ["N", 0.8333, 0.5, 0.3768], ["N", 0.0, 0.8333, 0.3768], ["N", 1.0, 0.3333, 0.3768], ["H", 0.3333, 1.0, 0.3542], ["H", 0.1667, 0.1667, 0.3542], ["H", 0.3333, 0.5, 0.3542], ["H", 0.5, 0.8333, 0.3542], ["H", 0.6667, 0.6667, 0.3542], ["H", 0.6667, 0.1667, 0.3542], ["H", 0.8333, 0.5, 0.3542], ["H", 0.0, 0.8333, 0.3542], ["H", 1.0, 0.3333, 0.3542], ["Ga", 0.0027, 0.4975, 0.0017], ["Ga", 0.162, 0.8288, 0.9974], ["Ga", 0.9981, 0.9982, 0.0022], ["Ga", 0.1661, 0.3311, 0.0001], ["Ga", 0.3257, 0.6631, 0.0015], ["Ga", 0.334, 0.1677, 0.9951], ["Ga", 0.5028, 0.5008, 0.0051], ["Ga", 0.6584, 0.8289, 0.0032], ["Ga", 0.493, 0.9964, 0.9986], ["Ga", 0.6766, 0.3353, 0.996], ["Ga", 0.8252, 0.6614, 0.9967], ["Ga", 0.8305, 0.1614, 0.0007], ["N", 0.1644, 0.6671, 0.0155], ["N", 0.3292, 0.0001, 0.0126], ["N", 0.1703, 0.1666, 0.0136], ["N", 0.3345, 0.4995, 0.0149], ["N", 0.493, 0.8324, 0.0152], ["N", 0.5052, 0.3328, 0.0115], ["N", 0.6661, 0.6673, 0.0157], ["N", 0.8269, 0.9949, 0.0152], ["N", 0.6625, 0.1646, 0.0127], ["N", 0.8333, 0.4996, 0.0136], ["N", 0.994, 0.8272, 0.0128], ["N", 0.9987, 0.326, 0.0155], ["Ga", 0.1661, 0.6676, 0.0578], ["Ga", 0.3323, 0.9998, 0.056], ["Ga", 0.1684, 0.1672, 0.0568], ["Ga", 0.3326, 0.5001, 0.0582], ["Ga", 0.4986, 0.8339, 0.0579], ["Ga", 0.5008, 0.3311, 0.0566], ["Ga", 0.6683, 0.6676, 0.0584], ["Ga", 0.8328, 0.0001, 0.058], ["Ga", 0.6656, 0.1665, 0.0565], ["Ga", 0.8328, 0.5, 0.0566], ["Ga", 0.9992, 0.8313, 0.0564], ["Ga", 0.0, 0.3323, 0.0578], ["N", 0.0, 0.5, 0.0716], ["N", 0.1667, 0.8333, 0.0716], ["N", 0.0, 0.0, 0.0716], ["N", 0.1667, 0.3333, 0.0716], ["N", 0.3333, 0.6667, 0.0716], ["N", 0.3333, 0.1667, 0.0716], ["N", 0.5, 0.5, 0.0716], ["N", 0.6667, 0.8333, 0.0716], ["N", 0.5, 0.0, 0.0716], ["N", 0.6667, 0.3333, 0.0716], ["N", 0.8333, 0.6667, 0.0716], ["N", 0.8333, 0.1667, 0.0716], ["Ga", 0.0, 0.5, 0.1149], ["Ga", 0.1667, 0.8333, 0.1149], ["Ga", 0.0, 0.0, 0.1149], ["Ga", 0.1667, 0.3333, 0.1149], ["Ga", 0.3333, 0.6667, 0.1149], ["Ga", 0.3333, 0.1667, 0.1149], ["Ga", 0.5, 0.5, 0.1149], ["Ga", 0.6667, 0.8333, 0.1149], ["Ga", 0.5, 0.0, 0.1149], ["Ga", 0.6667, 0.3333, 0.1149], ["Ga", 0.8333, 0.6667, 0.1149], ["Ga", 0.8333, 0.1667, 0.1149], ["N", 0.1667, 0.6667, 0.1291], ["N", 0.3333, 1.0, 0.1291], ["N", 0.1667, 0.1667, 0.1291], ["N", 0.3333, 0.5, 0.1291], ["N", 0.5, 0.8333, 0.1291], ["N", 0.5, 0.3333, 0.1291], ["N", 0.6667, 0.6667, 0.1291], ["N", 0.8333, 1.0, 0.1291], ["N", 0.6667, 0.1667, 0.1291], ["N", 0.8333, 0.5, 0.1291], ["N", 0.0, 0.8333, 0.1291], ["N", 1.0, 0.3333, 0.1291], ["Ga", 0.1667, 0.6667, 0.1724], ["Ga", 0.3333, 1.0, 0.1724], ["Ga", 0.1667, 0.1667, 0.1724], ["Ga", 0.3333, 0.5, 0.1724], ["Ga", 0.5, 0.8333, 0.1724], ["Ga", 0.5, 0.3333, 0.1724], ["Ga", 0.6667, 0.6667, 0.1724], ["Ga", 0.8333, 1.0, 0.1724], ["Ga", 0.6667, 0.1667, 0.1724], ["Ga", 0.8333, 0.5, 0.1724], ["Ga", 0.0, 0.8333, 0.1724], ["Ga", 1.0, 0.3333, 0.1724], ["N", 0.0, 0.5, 0.1866], ["N", 0.1667, 0.8333, 0.1866], ["N", 0.0, 0.0, 0.1866], ["N", 0.1667, 0.3333, 0.1866], ["N", 0.3333, 0.6667, 0.1866], ["N", 0.3333, 0.1667, 0.1866], ["N", 0.5, 0.5, 0.1866], ["N", 0.6667, 0.8333, 0.1866], ["N", 0.5, 0.0, 0.1866], ["N", 0.6667, 0.3333, 0.1866], ["N", 0.8333, 0.6667, 0.1866], ["N", 0.8333, 0.1667, 0.1866], ["Ga", 0.0, 0.5, 0.2299], ["Ga", 0.1667, 0.8333, 0.2299], ["Ga", 0.0, 0.0, 0.2299], ["Ga", 0.1667, 0.3333, 0.2299], ["Ga", 0.3333, 0.6667, 0.2299], ["Ga", 0.3333, 0.1667, 0.2299], ["Ga", 0.5, 0.5, 0.2299], ["Ga", 0.6667, 0.8333, 0.2299], ["Ga", 0.5, 0.0, 0.2299], ["Ga", 0.6667, 0.3333, 0.2299], ["Ga", 0.8333, 0.6667, 0.2299], ["Ga", 0.8333, 0.1667, 0.2299], ["N", 0.1667, 0.6667, 0.244], ["N", 0.3333, 1.0, 0.244], ["N", 0.1667, 0.1667, 0.244], ["N", 0.3333, 0.5, 0.244], ["N", 0.5, 0.8333, 0.244], ["N", 0.5, 0.3333, 0.244], ["N", 0.6667, 0.6667, 0.244], ["N", 0.8333, 1.0, 0.244], ["N", 0.6667, 0.1667, 0.244], ["N", 0.8333, 0.5, 0.244], ["N", 0.0, 0.8333, 0.244], ["N", 1.0, 0.3333, 0.244], ["H", 0.3333, 1.0, 0.2666], ["H", 0.1667, 0.1667, 0.2666], ["H", 0.3333, 0.5, 0.2666], ["H", 0.5, 0.8333, 0.2666], ["H", 0.6667, 0.6667, 0.2666], ["H", 0.6667, 0.1667, 0.2666], ["H", 0.8333, 0.5, 0.2666], ["H", 0.0, 0.8333, 0.2666], ["H", 1.0, 0.3333, 0.2666], ["O", 0.9141, 0.5687, 0.9189], ["Zr", 0.0733, 0.4122, 0.8136], ["N", 0.0206, 0.4773, 0.9618], ["Zr", 0.4213, 0.9624, 0.7386], ["N", 0.7452, 0.6125, 0.9582], ["N", 0.8515, 0.0944, 0.7442], ["N", 0.2972, 0.2641, 0.8216], ["O", 0.4997, 0.5109, 0.664], ["O", 0.9214, 0.3274, 0.9108], ["O", 0.633, 0.3426, 0.7935], ["Zr", 0.0315, 0.1158, 0.7607], ["O", 0.4023, 0.1054, 0.8366], ["N", 0.4599, 0.1406, 0.8993], ["N", 0.5286, 0.8629, 0.7254], ["O", 0.9324, 0.6334, 0.8538], ["O", 0.0373, 0.0006, 0.6645], ["Zr", 0.3748, 0.8887, 0.8162], ["O", 0.0103, 0.502, 0.6612], ["O", 0.6388, 0.2949, 0.663], ["O", 0.6944, 0.1676, 0.7094], ["Zr", 0.4313, 0.2371, 0.7942], ["Si", 0.2537, 0.6272, 0.7625], ["Zr", 0.2724, 0.9934, 0.9303], ["O", 0.7937, 0.9205, 0.9231], ["Zr", 0.6558, 0.6925, 0.9262], ["O", 0.4788, 0.7726, 0.8307], ["Zr", 0.432, 0.3253, 0.9168], ["Si", 0.7951, 0.4108, 0.7829], ["Zr", 0.6163, 0.1309, 0.928], ["Si", 0.8929, 0.3362, 0.9455], ["O", 0.8455, 0.2115, 0.6572], ["N", 0.1764, 0.7818, 0.8278], ["Si", 0.3448, 0.4, 0.8459], ["O", 0.0136, 0.2227, 0.7979], ["Si", 0.0811, 0.8451, 0.7354], ["O", 0.1683, 0.7701, 0.8917], ["Si", 0.8376, 0.2343, 0.7294], ["N", 0.8752, 0.3954, 0.8126], ["O", 0.612, 0.4449, 0.7115], ["N", 0.4278, 0.5335, 0.7176], ["O", 0.227, 0.4521, 0.8455], ["O", 0.0827, 0.8175, 0.7701], ["Zr", 0.6919, 0.8778, 0.7488], ["Zr", 0.221, 0.1205, 0.8566], ["O", 0.6634, 0.2599, 0.8573], ["O", 0.7423, 0.1144, 0.8272], ["O", 0.476, 0.9611, 0.8583], ["O", 0.604, 0.681, 0.8813], ["Si", 0.797, 0.2717, 0.8388], ["N", 0.9452, 0.7243, 0.7153], ["O", 0.5086, 0.5109, 0.8375], ["O", 0.6853, 0.8269, 0.6618], ["N", 0.7234, 0.7678, 0.7167], ["N", 0.7305, 0.3401, 0.9515], ["Si", 0.7631, 0.5008, 0.9346], ["Si", 0.4743, 0.8072, 0.948], ["O", 0.5367, 0.0167, 0.6621], ["Si", 0.9753, 0.3421, 0.6719], ["O", 0.667, 0.0521, 0.8964], ["O", 0.421, 0.36, 0.7631], ["N", 0.3277, 0.6774, 0.6681], ["Si", 0.4495, 0.5154, 0.7552], ["Zr", 0.2414, 0.0507, 0.6878], ["Zr", 0.5848, 0.8624, 0.8735], ["O", 0.8428, 0.7466, 0.8966], ["O", 0.1626, 0.2979, 0.7448], ["Si", 0.0912, 0.7626, 0.861], ["O", 0.6045, 0.7916, 0.9631], ["Zr", 0.1119, 0.6411, 0.9314], ["N", 0.3577, 0.1767, 0.9531], ["Si", 0.5092, 0.1211, 0.8648], ["Si", 0.5876, 0.1555, 0.6826], ["O", 0.9504, 0.3243, 0.855], ["Zr", 0.8792, 0.0426, 0.8237], ["Zr", 0.1696, 0.6924, 0.6877], ["O", 0.3178, 0.2845, 0.697], ["O", 0.2048, 0.3608, 0.9605], ["Zr", 0.596, 0.6934, 0.8104], ["N", 0.2308, 0.8679, 0.7185], ["N", 0.611, 0.6399, 0.7671], ["O", 0.4936, 0.7812, 0.9136], ["O", 0.7105, 0.8934, 0.7948], ["N", 0.1602, 0.8174, 0.9556], ["N", 0.3125, 0.3184, 0.8806], ["N", 0.982, 0.3391, 0.7086], ["Zr", 0.5195, 0.7341, 0.6908], ["O", 0.4119, 0.0473, 0.7792], ["O", 0.7744, 0.7022, 0.8247], ["Zr", 0.9767, 0.7687, 0.8073], ["O", 0.8444, 0.5753, 0.7749], ["O", 0.0573, 0.8939, 0.8536], ["O", 0.0939, 0.0032, 0.7304], ["O", 0.9829, 0.0161, 0.963], ["O", 0.8282, 0.667, 0.6584], ["O", 0.4495, 0.1122, 0.7054], ["Zr", 0.9471, 0.9584, 0.8892], ["Zr", 0.8688, 0.8214, 0.6827], ["N", 0.8319, 0.162, 0.9577], ["N", 0.4859, 0.9655, 0.9552], ["O", 0.1256, 0.3438, 0.6627], ["O", 0.4416, 0.5117, 0.9355], ["O", 0.3461, 0.5553, 0.7744], ["N", 0.6398, 0.4722, 0.9074], ["O", 0.8096, 0.3291, 0.7541], ["O", 0.2201, 0.599, 0.7271], ["O", 0.2045, 0.4983, 0.9121], ["O", 0.3433, 0.7909, 0.7726], ["Si", 0.2902, 0.5046, 0.9422], ["O", 0.3457, 0.1403, 0.6548], ["Zr", 0.2023, 0.3965, 0.7082], ["Zr", 0.7318, 0.5987, 0.8676], ["Zr", 0.7502, 0.6054, 0.7361], ["O", 0.1127, 0.5471, 0.7813], ["O", 0.0052, 0.1462, 0.9148], ["O", 0.1757, 0.8443, 0.6616], ["Zr", 0.0759, 0.3134, 0.8868], ["Si", 0.4726, 0.4293, 0.6957], ["N", 0.0376, 0.1269, 0.8576], ["Si", 0.8981, 0.0645, 0.9423], ["N", 0.3225, 0.6604, 0.9588], ["O", 0.98, 0.9598, 0.7957], ["O", 0.1558, 0.0267, 0.9012], ["O", 0.7785, 0.9166, 0.859]]}, "definitions": "The barrier for holes is the channel's valence edge less the insulator's, and that for electrons is the insulator's conduction edge less the channel's. By our own rule, the glass's valence edge passes over one filled level for every 20 anions, which in oxides usually puts it 0.2 to 0.7 eV under the highest, and with nitrogen can put it further. Its conduction edge passes over up to as many empty levels that are spread over fewer than ten atoms.", "run_times": ["r²SCAN and HSE06 on the channel's crystal (4 atoms): 11 s on 16 vCPUs (Intel Xeon).", "melt, quench and vibrations of the glass with PET-MAD, 6 runs (110 atoms): 3,071 to 3,466 s each on 4 vCPUs (AMD EPYC).", "r²SCAN relaxation of the glass in the DFT code, 6 runs (110 atoms): 198 to 617 s each on 16 vCPUs (AMD EPYC, Intel Xeon).", "levels of the glass in the DFT code, once with HSE06 and twice with dielectric-dependent PBE0, 6 runs (110 atoms): 205 to 353 s each on 16 vCPUs (AMD EPYC, Intel Xeon).", "melt and quench of the insulator on the channel with PET-MAD, 10 runs (291 atoms): 1,126 to 1,804 s each on 16 vCPUs (AMD EPYC, Intel Xeon).", "r²SCAN relaxation of the stack in the DFT code, 10 runs (381 atoms): 379 to 1,571 s each on 16 vCPUs (Intel Xeon)."]}